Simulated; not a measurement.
{"formula": "Ir5CuGa6", "space_group": "P2/m", "property": "optical response and colour of a metal", "method": {"name": "r²SCAN", "program": "dft", "known_error": "In our tests on 21 metals, its reflectance near 633 nm missed the measured one by 4 percentage points in the median, but by 19 to 28 in copper, TiN and AuAl₂, and in an earlier test by 38 in VN."}, "notes": ["The spectrum is that of independent particles, without local fields or spin–orbit coupling. The free electrons' damping isn't calculated, but taken as 0.1 eV. The transitions between bands are smeared by 0.1 eV, and their lifetimes, which would smooth peaks and dips, are left out.", "A reflectance is a flat surface's at normal incidence, and the colour is that of its mirror reflection in daylight. They and ε are means over polarisations. The film is free-standing and has that mean ε, and the sunlight is AM1.5G. The sphere is far smaller than the wavelength, and a value for a range is a mean over photon energy.", "The lowest plasmon is taken as the first energy at which ε₁ rises through zero with an ε₂ under 2, or under 5 if that zero is sharp. The strongest peak of energy loss can lie far higher. Over 8 eV ε₁ often grazes zero, so the plasmon can be many eV wide, and another zero could have counted. Its energy hasn't been tested against measurement."], "structure": {"cell": {"a": 4.43, "b": 5.735, "c": 6.666, "beta": 99.53}, "sites": [["Ir", "1a", 0, 0, 0], ["Ir", "2m", 0.3675, 0, 0.6861], ["Ir", "2n", 0.3074, 0.5, 0.6736], ["Cu", "1b", 0, 0.5, 0], ["Ga", "2j", 0.5, 0.2561, 0], ["Ga", "4o", 0.1669, 0.243, 0.342]], "relaxed_in": "r²SCAN", "starting_structure": "a calculated one from the Alexandria database"}, "values": {"unscreened_plasma_energy_of_free_electrons_eV": 4.79, "least_unscreened_plasma_energy_over_polarisations_eV": 3.71, "polarisation_of_plasmon_and_onset": "in the direction in which the crystal conducts best", "lowest_plasmon_eV": 20.09, "interband_onset_eV": null, "reflectance_percent": {"450 nm": 46, "550 nm": 51, "633 nm": 55, "650 nm": 56}, "permittivity_at_633_nm": {"ε1": -1.7, "ε2": 18}, "interband_ε2": {"0.5 eV": 55, "0.75 eV": 37, "1 eV": 23, "1.25 eV": 30, "1.5 eV": 26, "2 eV": 17, "3 eV": 13, "5 eV": 7.4}, "plasmonic_quality_−ε1/ε2_at_633_nm": 0.1, "colour_CIELAB": {"L*": 77, "a*": 1, "b*": 5, "C*": 5}, "sunlight_absorbed_by_an_opaque_piece_percent": 42, "daylight_through_a_10_nm_film_percent": 27, "width_of_hyperbolic_range_eV": 0.0, "absorption_of_a_small_sphere_in_water_um2_per_um3": {"400 to 700 nm": 16, "700 to 1350 nm": 5.0}, "mean_interband_ε2_from_800_to_2500_nm": 32}, "ground_state": {"method": "r²SCAN", "program": "dft", "energy_above_hull_meV_per_atom": 75, "magnetic_order": "none"}, "notes_on_the_results": {"notes": ["The free electrons' plasma energy is 4.79 eV (6.3 nearly perpendicular to the bc plane, 4.0 at 10° from c and 3.7 along b). The plasmon is given for light polarised in the direction in which the crystal conducts best. That polarisation's ε₁ first rises through zero at 3.30 eV, but with an ε₂ of 11 that is too damped to count as a plasmon. The lowest zero that is sharp, or has little loss, is the plasmon at 20.09 eV.", "Up to 8 eV, the mean ε₂ of the transitions between bands has a local peak of 13 at 7.2 eV. For light polarised in the direction in which the crystal conducts best, the ε₂ of the transitions between bands is already over 1 at 0.3 eV, the lowest energy that is looked at, so no onset is given. A clear window, in which it stays under 1 just above the plasmon, is looked for only where the plasmon lies under 5 eV.", "At 633 nm, by axis, ε is −10 + 17i at 45° from a, 2.3 + 17i at 35° from c and 2.8 + 18i along b. Depending on the polarisation, the reflectance runs from 49 to 65%, a contrast of 16 points.", "The absorption of a small sphere of it in water has no strong, clear peak between 0.5 and 5 eV, but rises to 42 μm² per μm³ by 5 eV. The sphere's plasmon needs ε₁ near −3.5 and a small ε₂.", "From 0.87 eV to 3.67 eV, ε₁ is negative for one polarisation and positive for another, and that is the widest of several such stretches. But to count as hyperbolic it has to be larger in size than ε₂ in both, and no such range is 0.05 eV wide. Within that stretch it comes nearest at 1.08 eV, where ε is −20 + 25i perpendicular to the bc plane and 16 + 32i along c."]}, "run_times": {"this_property": ["r²SCAN single point with independent-particle optics (12 atoms, 350 k-points, 175-point k-mesh for the optics, 170 bands, k·p interpolation between the k-points): 68 s on 16 vCPUs (Intel Xeon)."]}}